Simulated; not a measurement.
{"formula": "InNbB2O6", "space_group": "Pmn2_1", "property": "relaxed structure and formation energy", "method": {"name": "r²SCAN", "program": "dft", "known_error": "On oxides and halides in our tests, it missed measured formation enthalpies by 0.07 eV per atom and volumes by 1% on average. Its competing phases and elements may have used one too. Put on one zero, their energies agreed within 0.13 meV per atom in nine of ten, but about one magnetic run in fifty ended in another state."}, "notes": ["The hull is built from a list of measured and predicted phases of these elements, in the same method. Most of those were relaxed by a learned potential and then loosely by DFT, which in a few left the potential's cell as it was.", "In our tests the cohesive energies of 22 transition metals missed by 0.4 eV per atom on average, and a compound carries its elements' errors in proportion.", "A label such as O1 counts that element's sites, in the structure's order.", "Our list of phases has no other structure of this formula, so none was compared.", "The gap in r²SCAN is typically 20 to 30% too narrow, by our tests."], "values": {"formation_energy_eV_per_atom": -2.429, "energy_above_hull_meV_per_atom": 55, "cohesive_energy_eV_per_atom": 6.25, "band_gap_eV": 2.66, "gap_is_direct": true, "least_direct_gap_eV": 2.66, "density_g_per_cm3": 3.83, "volume_Å3_per_atom": 14.11, "magnetic_order": "none", "dimensions_of_bonding": 3, "is_polar": true, "nearest_neighbours_Å": {"B–O": 1.35, "Nb–O": 1.79, "In–O": 2.65}, "neighbours": {"In": "3 O (2 at 2.65 and 1 at 2.68 Å) [InO₃, with angles of 90 and 131°]", "Nb": "6 O at 1.79 to 2.18 Å [NbO₆ octahedron, uneven bonds, angles 83 to 97°]", "B": "3 O (2 at 1.35 and 1 at 1.40 Å)", "O1": "2 Nb at 1.79 and 2.18 Å (178° apart)", "O2": "2 B at 1.40 Å (126° apart) and 1 In at 2.68 Å", "O3": "1 B at 1.35 Å, 1 Nb at 2.04 Å (B–O–Nb 131°) and 1 In at 2.65 Å", "O4": "1 B at 1.35 Å and 1 Nb at 1.95 Å (B–O–Nb 166°)"}, "shortest_distances_of_other_pairs_Å": {"In–In": 3.97, "Nb–Nb": 3.97, "In–Nb": 3.98}, "lowest_mixture_of_other_formulas": [{"formula": "NbBO4", "space_group": "I4_1/amd", "share_of_atoms": 0.6, "formation_energy_eV_per_atom": -2.798, "structure_is_from": "the Materials Project"}, {"formula": "B2O3", "space_group": "P3_121", "share_of_atoms": 0.167, "formation_energy_eV_per_atom": -2.544, "structure_is_from": "the Materials Project"}, {"formula": "InBO3", "space_group": "R-3c", "share_of_atoms": 0.167, "formation_energy_eV_per_atom": -2.287, "structure_is_from": "the Materials Project"}, {"formula": "In", "share_of_atoms": 0.067}], "energy_above_that_mixture_meV_per_atom": 55}, "structure": {"cell": {"a": 7.544, "b": 3.966, "c": 9.432}, "sites": [["In", "2a", 0, 0.1335, 0], ["Nb", "2a", 0, 0.6795, 0.3902], ["B", "4b", 0.1652, 0.471, 0.6785], ["O", "2a", 0, 0.1303, 0.3936], ["O", "2a", 0, 0.4117, 0.7413], ["O", "4b", 0.1799, 0.6187, 0.5497], ["O", "4b", 0.1912, 0.6289, 0.2532]], "relaxed_in": "r²SCAN", "before_relaxation": {"source": "a calculated one from the Open Quantum Materials Database", "space_group": "Pmn2_1", "cell": {"a": 7.503, "b": 3.957, "c": 9.217}, "sites": [["In", "2a", 0, 0.0594, 0], ["Nb", "2a", 0, 0.7129, 0.393], ["B", "4b", 0.1662, 0.4788, 0.6822], ["O", "2a", 0, 0.1729, 0.3941], ["O", "2a", 0, 0.4301, 0.749], ["O", "4b", 0.1837, 0.6533, 0.556], ["O", "4b", 0.1925, 0.6664, 0.2495]]}}, "notes_on_the_results": {"notes": ["DFT reaches this structure both by itself and after a learned potential has taken the relaxation's first steps. No distortion of lower symmetry was looked for, except any that an order of spins or orbitals brings, so the crystal may be unstable against one.", "Through its 3 O, In shares corners with 2 Nb and 4 B. Through its 6 O, Nb shares corners with 2 In, 2 Nb (Nb–O–Nb 178°) and 4 B. Through its 3 O, B shares corners with 2 In, 2 Nb and 1 B (B–O–B 126°).", "The formation energy is relative to tetragonal In, bcc Nb, α-rhombohedral B and O₂ molecules.", "No moments survive from a start with parallel spins.", "The band gap is direct, at the zone-boundary point k = (0, 0.5, 0). Here k is in the reciprocal axes of the conventional cell."]}, "run_times": {"relaxation_and_ground_state": ["The learned potential PET-MAD, first guess at the structure, which DFT may not use (20 atoms): 17 s on 4 vCPUs (AMD EPYC).", "r²SCAN single point, 2 runs (20 atoms, spin-polarised): 23 s (36 k-points) and 23 s (40 k-points) on 4 vCPUs (AMD EPYC).", "r²SCAN relaxation, 3 runs (20 atoms): from 18 s (24 k-points, 4 steps) to 34 s (36 k-points, 9 steps) on 4 vCPUs (AMD EPYC), summing to 77 s.", "r²SCAN relaxation (20 atoms, 144 k-points, 2 steps): 14 s on 16 vCPUs (AMD EPYC).", "r²SCAN single point with band energies (20 atoms, 36 k-points, bands at 64 k-points): 18 s on 16 vCPUs (AMD EPYC).", "r²SCAN single point with band energies (20 atoms, 36 k-points, bands at 4 k-points): 11 s on 4 vCPUs (AMD EPYC).", "Together these used 19 vCPU-minutes."]}}